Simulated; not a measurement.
{"formula": "TeO2", "space_group": "P4_12_12", "property": "an insulator's gap by self-consistent GW, the same whatever the starting functional", "method": {"name": "QSGW, starting from the crystal as relaxed in r²SCAN", "program": "VASP 6.6.1; our DFT code", "as_run": ["QSGW, by VASP on top of our DFT code's G₀W₀, on the structure that r²SCAN relaxed in our DFT code, without spin–orbit coupling or phonons. Starting from HSE06, the levels and orbitals are iterated in both G and the screening."], "by_quantity": ["band gap, least direct gap: QSGW"], "in_general": "Quasiparticle self-consistent GW iterates the levels and orbitals until they reproduce themselves, so it doesn't depend on the starting functional. Its screening lacks the attraction between electrons and holes and is too weak, so its gaps were 0.55 eV wider than measured ones on average over 154 crystals (Großmann and colleagues, 2025). Spin–orbit coupling and phonons, which both narrow gaps, are left out. Our DFT code calculates the first step and VASP the further cycles. Our own scripts extrapolate the first step in plane waves and k-points, add the cycles' change, corrected for their coarse mesh, and interpolate onto denser bands."}, "notes": ["QSGW, by VASP on top of our DFT code's G₀W₀, on the structure that r²SCAN relaxed in our DFT code, without spin–orbit coupling or phonons. Starting from HSE06, the levels and orbitals are iterated in both G and the screening.", "Spin–orbit coupling on Te can narrow the gap by tenths of an eV or more where its p or d states form a band edge, above all a degenerate one."], "values": {"band_gap_by_QSGW_in_eV": 5.56, "least_direct_gap_by_QSGW_in_eV": 5.63}, "structure": {"cell": {"a": 4.845, "c": 7.7}, "sites": [["Te", "4a", 0.0299, 0.0299, 0], ["O", "8b", 0.1392, 0.2618, 0.1841]], "relaxed_in": "r²SCAN", "starting_structure": "a measured one from the Crystallography Open Database"}, "notes_on_the_results": {"notes": ["Band gap by QSGW: 5.56 eV, indirect, from a point near k = (0.33, 0, 0) to a point near k = (0.25, 0.25, 0). The least direct gap is 5.63 eV, at a point near k = (0.24, 0.24, 0). Other k-points, in another valley or along a flat band, lie so near an edge in energy that whether the gap is direct is too close to tell. Here k is in the reciprocal axes of the conventional cell.", "Between the two edge states HSE06 gives a gap of 4.16 eV, one step of GW from it gives 4.97 and QSGW gives 5.56."], "on_the_method": {"caveats": ["The numerical error is about ±0.12 eV, its largest part from the first step's extrapolations."], "uncertainty_of_the_calculation": {"band gap": "0.12 eV"}}}, "run_times": {"this_calculation": ["Our DFT code, G₀W₀@HSE06 quasiparticle energies with their ground state, 2 runs (12 atoms, 466 bands, 100 eV screening cutoff): 5.0 min (16 k-points) and 7.6 min (32 k-points) on 4 vCPUs (AMD EPYC).", "Our DFT code, G₀W₀@r²SCAN quasiparticle energies with their ground state, 4 runs (12 atoms, 4 k-points): from 18 s (466 bands, 100 eV screening cutoff) to 13 min (1,777 bands, 260 eV screening cutoff) on 4 vCPUs, summing to 18 min.", "Our DFT code, r²SCAN single point with band energies (12 atoms, 75 k-points, bands at 5 k-points): 4 s on 4 vCPUs (AMD EPYC)."]}}